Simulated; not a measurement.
{"formula": "LaCoRuO6", "space_group": "P312", "property": "Bader charges", "method": {"name": "r²SCAN+U (U = 2.3 eV on Co), with Bader's analysis of the density", "program": "our DFT code", "known_error": "In our tests on over 100 crystals, our DFT code's and VASP's mean charges of an element differed by 0.01 e in the median, and by about 0.3 e at most, in perchlorates, where our DFT code's match a calculation with all the electrons."}, "notes": ["A Bader charge is not an oxidation state: in a salt it's usually smaller, and in an alloy it also counts how the atoms share the space.", "Our own script averages the atoms' charges, and gives any maximum of the density on a bond between two like atoms of a non-metal or metalloid to those atoms.", "Electrons between the atoms, as in an electride, count as an atom's unless the density has a maximum there.", "The remaining notes are on the crystal's structure and ground state.", "r²SCAN+U can choose the wrong magnetic order, or give one to a crystal that really has none."], "caution": "The crystal's structure or ground state is in some doubt; see the notes after the results.", "values": {"mean_charges_e": {"La": 2.29, "Co": 1.58, "Ru": 2.22, "O": -1.02}, "mean_basin_volumes_Å3": {"La": 19.0, "Co": 6.9, "Ru": 9.4, "O": 12.9}}, "structure": {"cell": {"a": 5.029, "c": 5.155}, "sites": [["La", "1a", 0, 0, 0], ["Co", "1d", "1/3", "2/3", 0.5], ["Ru", "1f", "2/3", "1/3", 0.5], ["O", "6l", 0.0047, 0.3802, 0.7054]], "relaxed_in": "r²SCAN+U (U = 2.3 eV on Co)", "starting_structure": "a calculated one from the Alexandria database"}, "ground_state": {"method": "r²SCAN+U", "program": "our DFT code", "energy_above_hull_meV_per_atom": 39, "magnetic_order": "ferromagnetic"}, "notes_on_the_results": {"notes": ["The remaining notes are on the crystal's structure and ground state.", "The Ru ions lie on a symmetry axis and, by a rough count from the net moment, may have their d level partly filled. Uniform strains that split it led to no clearly lower state, but no run started from a Jahn–Teller distortion that alternates from ion to ion. So r²SCAN+U could have missed a gap that needs such a distortion, or an order of the orbitals or charges.", "The crystal comes out as a metal with its U, which suits insulators: a U favours moments, and an order of charges or orbitals that would open a gap can be missed.", "The ground state leaves out spin–orbit coupling, which is strong on Ru, and can change or remove the moments, and with them the order and any gap."]}, "run_times": {"this_property": ["Our DFT code, r²SCAN+U single point with Bader charges (9 atoms, 10×10×10 k-mesh, spin-polarised): 37 s on 16 vCPUs (AMD EPYC)."]}}